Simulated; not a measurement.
{"formula": "FeCoPdPt", "space_group": "I-4m2", "property": "electric field gradients and quadrupole couplings", "method": {"name": "r²SCAN", "program": "our DFT code", "known_error": "These runs use our DFT code's usual PAW data, as the ground state did."}, "notes": ["The gradients are for atoms at rest. Vzz is the tensor's principal value of largest size. A coupling is the size of eQVzz/h, for the isotope's tabulated quadrupole moment Q (Stone, IAEA, INDC(NDS)-0833, 2021).", "Spin–orbit coupling is left out, which can move the gradients at and beside Pt. In our tests it moved some heavy elements' by next to nothing, and Bi's in Bi₂Se₃ by over half.", "We haven't compared a gradient at Pt with measurement, so the known error doesn't cover it.", "The gradients are those of the magnetic state, whose order, uneven filling of the orbitals or slight distortion can give a site a gradient or an asymmetry that the structure's symmetry forbids. Where it makes a site's atoms differ, the largest is given. An NQR line leaves out the hyperfine field of that order, which would split it.", "The remaining notes are on the crystal's structure and ground state.", "r²SCAN puts the magnetic metals Cr, Fe and Co too low in energy beside many of their compounds, so one that has been made can seem unstable, most of all where that element is among its competing phases.", "r²SCAN can give a metal moments that are too large, or that the real one lacks, and can choose the wrong order."], "caution": "Some of these results are doubtful; see the notes after them.", "values": {"sites": {"Fe": {"Vzz_1e21_V_per_m2": -1.64, "asymmetry": 0.0}, "Co": {"Vzz_1e21_V_per_m2": -4.37, "asymmetry": 0.0, "isotope": "59Co", "quadrupole_coupling_size_MHz": 44.4, "highest_NQR_line_MHz": 9.51}, "Pd": {"Vzz_1e21_V_per_m2": 3.83, "asymmetry": 0.0, "isotope": "105Pd", "quadrupole_coupling_size_MHz": 61.2, "highest_NQR_line_MHz": 18.4}, "Pt": {"Vzz_1e21_V_per_m2": 3.83, "asymmetry": 0.0, "Vzz_axis": "along c"}}}, "structure": {"cell": {"a": 3.826, "c": 7.406}, "sites": [["Fe", "2a", 0, 0, 0], ["Co", "2b", 0, 0, 0.5], ["Pd", "2c", 0, 0.5, 0.25], ["Pt", "2d", 0, 0.5, 0.75]], "relaxed_in": "r²SCAN", "starting_structure": "a calculated one from the Alexandria database"}, "ground_state": {"method": "r²SCAN", "program": "our DFT code", "energy_above_hull_meV_per_atom": 27, "magnetic_order": "ferromagnetic"}, "notes_on_the_results": {"notes": ["By Löwdin's projections in our DFT code, Pt's d orbitals hold 9.08 electrons, and dxy + dx²−y² − (dxz + dyz)/2 − dz² is 0.00, with z along the axis of Vzz. These counts move charge from anions to cations, so they compare only between sites with like neighbours, and to about 0.03 electron. A positive imbalance makes Vzz more positive, but uneven p orbitals, which aren't counted, often outweigh it.", "The gradient at Pd and Pt is what is left of large parts that cancel. In our repeats of gradients over 0.3 × 10²¹ V/m² that passed our other checks, our DFT code's and VASP's sizes differed by over a quarter at 3 of 36 sites of Pd.", "At Fe, Co and Pd, a coarser mesh of k-points may change the gradient by up to a quarter, or by 0.04 × 10²¹ V/m² where it is small."]}, "run_times": {"this_property": ["Our DFT code, r²SCAN single point with electric field gradients (4 atoms, 21,296 k-points, spin-polarised): 2.6 min on 16 vCPUs (Intel Xeon).", "Our DFT code, r²SCAN single point with electric field gradients on a coarser k-mesh as a check (4 atoms, 7,776 k-points, spin-polarised): 6.1 min on 4 vCPUs (Intel Xeon).", "Our DFT code, r²SCAN single point (4 atoms, 3,888 k-points, spin-polarised): 2.6 min on 4 vCPUs (AMD EPYC).", "Together these used 77 vCPU-minutes."]}}